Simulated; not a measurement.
{"formula": "Cu2ZnSiS4", "space_group": "Pmn2_1", "property": "core-level shift in X-ray photoemission", "of": {"line": "Zn 2p", "reference": "zinc, in space group 194"}, "method": {"name": "r²SCAN without spin–orbit coupling, with a core electron taken out of one atom in a supercell of 32 atoms, and the valence electrons relaxed (ΔSCF). Our own script subtracts the reference crystal's result", "program": "VASP 6.6.1, with our DFT code and pydefect 0.10.1 for a charged supercell's images", "known_error": "In our tests on 31 lines of mostly covalent crystals with a gap and no oxygen or halogen, it missed the measured shifts by 0.3 eV on average, usually too high, and by about 0.9 in diamond, AlN and ZnS, while in ionic oxides most shifts were about 1 eV too high."}, "notes": ["The hole leaves the supercell charged. The screening part includes a correction of +0.37 eV for its periodic images, with the electrons' permittivity of 6.4 to 6.9 that our DFT code gives in r²SCAN.", "Counted from the valence band's top, as the known error's measurements of such crystals are too, a shift tells as much of that top as of the atom's charge. Counted from the Fermi level, as most spectra are, the line would lie higher by up to that top's real distance from the conduction band. The top is r²SCAN's, whose error differs between kinds of state, so a small shift between two crystals with unlike tops may be the functional's.", "A positive shift is a higher binding energy than the reference's. The initial-state part is from the level's depth in the ground state, and the screening part is positive where the hole is screened less well than in the reference. Satellites, vibrations and surfaces are left out.", "The level's depth is from the crystal's own cell, and the screening part from two runs of the supercell with the same settings, with the hole and without. There the hole's atom is a species of its own, and the others may have softer PAW files.", "The reference was calculated at its measured structure.", "The remaining notes are on the crystal's structure and ground state.", "r²SCAN puts Cu's and Ag's filled d levels too high, so such a compound's gap is typically 0.6 to 1.1 eV too narrow, and can close."], "structure": {"cell": {"a": 7.311, "b": 6.411, "c": 6.116}, "sites": [["Cu", "4b", 0.248, 0.1718, 0], ["Zn", "2a", 0, 0.3482, 0.4907], ["Si", "2a", 0, 0.6703, 0.9897], ["S", "2a", 0, 0.3554, 0.8739], ["S", "2a", 0, 0.6803, 0.3405], ["S", "4b", 0.2371, 0.8341, 0.8712]], "relaxed_in": "r²SCAN", "starting_structure": "a measured one from the Crystallography Open Database"}, "values": {"binding_energy_from_the_valence_band_top_eV": 1022.18, "binding_energy_shift_eV": 0.38, "initial_state_part_eV": -0.71, "screening_part_eV": 1.09, "counted_from": "the valence band's top", "reference_counted_from": "the Fermi level"}, "ground_state": {"method": "r²SCAN", "program": "our DFT code", "energy_above_hull_meV_per_atom": 0, "magnetic_order": "none"}, "run_times": {"this_property": ["Our DFT code, r²SCAN DFPT permittivity and Born charges with their ground state (16 atoms, 72 k-points, 8×8×8 k-mesh for the field's response in a reduced basis): 2.3 min on 16 vCPUs (AMD EPYC).", "pydefect, image-charge correction: 1 s on 4 vCPUs (AMD EPYC).", "Its runs, timed or not, include those on its reference."]}}